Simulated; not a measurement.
{"series": "Capture at the levels of C_O–Ga_Al in α-Al₂O₃", "what_changes": "the charge", "about": "These values are gathered from the members' own records, and the series may have further members that aren't given here. A pair of members is compared in the methods that have both. The methods disagree on it if two put it in opposite orders, each by more than any stated margin, and it's otherwise too close to tell if one is within that margin. Signs are counted likewise. A percentage is null where the mean size is within the margin. Agreement between methods doesn't show that they're right.", "quantities": [{"quantity": "the level above the valence band, in eV", "methods_and_checks": ["DFT, in supercells of 120 to 224 sites, with the screened hybrid HSE06, r²SCAN with 1/ε∞ of exact exchange (DD-r²SCAN), the middle-range hybrid HISS and plain r²SCAN. Each has its own band edges and its own curves, along the line between the two charges' minima. A small v is a vacancy. HSE06's levels passed their lab check, missing 55 measured ones, mostly in Si, Ge and GaN, by 0.13 eV on average (10% of the gap), while HISS's and r²SCAN's failed it. HSE06's differences within a host missed by 0.14 eV, nearly their own mean size, its only three in oxides were about 0.4 eV too shallow, and no gate oxide or silicon nitride was checked."], "members": [{"member": "(+3/+2)", "note": "Its own record has further notes. In C_O–Ga_Al(+3), C has left its site. In C_O–Ga_Al(+2), C has left its site.", "HSE06": 2.11, "DD-r²SCAN": 3.25, "HISS": 2.76, "r²SCAN": 1.34}, {"member": "(+2/+1)", "note": "+1 is never the stable charge. Its own record has further notes. In C_O–Ga_Al(+2), C has left its site.", "HSE06": 2.97, "DD-r²SCAN": 3.83, "HISS": 3.53, "r²SCAN": 1.95}, {"member": "(+1/0)", "note": "+1 is never the stable charge. Its own record has further notes.", "HSE06": 2.87, "DD-r²SCAN": 3.73, "HISS": 3.39, "r²SCAN": 1.9}, {"member": "(0/-1)", "HSE06": 3.45, "DD-r²SCAN": 4.58, "HISS": 4.12, "r²SCAN": 2.72}, {"member": "(-1/-2)", "HSE06": 5.24, "DD-r²SCAN": 6.48, "HISS": 6.0, "r²SCAN": 4.54}], "agreement": {"margin": 0.03, "all methods": {"on_each_member's_sign": {"agree": 5, "disagree": 0}, "on_each_pair's_order": {"agree": 10, "disagree": 0}}, "DD-r²SCAN against HSE06": {"on_each_member's_sign": {"agree": 5, "disagree": 0}, "on_each_pair's_order": {"agree": 10, "disagree": 0}, "mean_difference": 1.05, "mean_absolute_difference_as_percent_of_the_mean_size": 31.4, "mean_absolute_difference_in_changes_between_members_as_percent_of_their_mean_size": 15.2}, "HISS against HSE06": {"on_each_member's_sign": {"agree": 5, "disagree": 0}, "on_each_pair's_order": {"agree": 10, "disagree": 0}, "mean_difference": 0.632, "mean_absolute_difference_as_percent_of_the_mean_size": 19.0, "mean_absolute_difference_in_changes_between_members_as_percent_of_their_mean_size": 8.6}, "r²SCAN against HSE06": {"on_each_member's_sign": {"agree": 5, "disagree": 0}, "on_each_pair's_order": {"agree": 10, "disagree": 0}, "mean_difference": -0.838, "mean_absolute_difference_as_percent_of_the_mean_size": 25.2, "mean_absolute_difference_in_changes_between_members_as_percent_of_their_mean_size": 12.9}}}, {"quantity": "the mean of the two charges' relaxation energies, in eV", "methods_and_checks": ["DFT, in supercells of 120 to 224 sites, with the screened hybrid HSE06, r²SCAN with 1/ε∞ of exact exchange (DD-r²SCAN), the middle-range hybrid HISS and plain r²SCAN. Each has its own band edges and its own curves, along the line between the two charges' minima. A small v is a vacancy. These missed their lab check: 20 in HSE06, mostly in GaN, were too large by 0.17 eV on average (53% of their mean), as an offset and not a factor, though changes within a host were good to 28%."], "members": [{"member": "(+3/+2)", "note": "Its own record has further notes. In C_O–Ga_Al(+3), C has left its site. In C_O–Ga_Al(+2), C has left its site.", "HSE06": 1.61, "DD-r²SCAN": 1.75, "HISS": 1.74, "r²SCAN": 1.54}, {"member": "(+2/+1)", "note": "+1 is never the stable charge. Its own record has further notes. In C_O–Ga_Al(+2), C has left its site.", "HSE06": 3.37, "DD-r²SCAN": 3.62, "HISS": 3.67, "r²SCAN": 3.18}, {"member": "(+1/0)", "note": "+1 is never the stable charge. Its own record has further notes.", "HSE06": 3.5, "DD-r²SCAN": 3.73, "HISS": 3.85, "r²SCAN": 3.22}, {"member": "(0/-1)", "HSE06": 1.39, "DD-r²SCAN": 1.5, "HISS": 1.51}, {"member": "(-1/-2)", "HSE06": 1.3, "DD-r²SCAN": 1.36, "HISS": 1.37, "r²SCAN": 1.28}]}, {"quantity": "the classical barrier to capturing an electron, in eV, where the level is in the gap and the curves give one under 2.5", "methods_and_checks": ["DFT, in supercells of 120 to 224 sites, with the screened hybrid HSE06, r²SCAN with 1/ε∞ of exact exchange (DD-r²SCAN), the middle-range hybrid HISS and plain r²SCAN. Each has its own band edges and its own curves, along the line between the two charges' minima. A small v is a vacancy. These missed their lab check: half of 16 in HSE06 were 0.12 to 2.3 eV where the measured activation energy is under 0.09, so a high one doesn't show that the real capture is slow."], "members": [{"member": "(+3/+2)", "note": "Its own record has further notes. In C_O–Ga_Al(+3), C has left its site. In C_O–Ga_Al(+2), C has left its site. HSE06's is over 2.5."}, {"member": "(+2/+1)", "note": "+1 is never the stable charge. Its own record has further notes. In C_O–Ga_Al(+2), C has left its site. HSE06's rests on an extended curve.", "HSE06": 0.04}, {"member": "(+1/0)", "note": "+1 is never the stable charge. Its own record has further notes. HSE06's, HISS's and r²SCAN's rest on an extended curve.", "HSE06": 0.0, "HISS": 0.01, "r²SCAN": 0.03}, {"member": "(0/-1)"}, {"member": "(-1/-2)"}]}, {"quantity": "the classical barrier to capturing a hole, in eV, where the level is in the gap and the curves give one under 2.5", "methods_and_checks": ["DFT, in supercells of 120 to 224 sites, with the screened hybrid HSE06, r²SCAN with 1/ε∞ of exact exchange (DD-r²SCAN), the middle-range hybrid HISS and plain r²SCAN. Each has its own band edges and its own curves, along the line between the two charges' minima. A small v is a vacancy. These missed their lab check: half of 16 in HSE06 were 0.12 to 2.3 eV where the measured activation energy is under 0.09, so a high one doesn't show that the real capture is slow."], "members": [{"member": "(+3/+2)", "note": "Its own record has further notes. In C_O–Ga_Al(+3), C has left its site. In C_O–Ga_Al(+2), C has left its site.", "HSE06": 0.05, "r²SCAN": 0.0}, {"member": "(+2/+1)", "note": "+1 is never the stable charge. Its own record has further notes. In C_O–Ga_Al(+2), C has left its site.", "HSE06": 0.09, "r²SCAN": 0.01}, {"member": "(+1/0)", "note": "+1 is never the stable charge. Its own record has further notes. HSE06's is not found, as the level stops moving.", "r²SCAN": 0.03}, {"member": "(0/-1)", "note": "HSE06's, DD-r²SCAN's, HISS's and r²SCAN's rest on an extended curve."}, {"member": "(-1/-2)", "note": "HSE06's is over 2.5."}]}]}